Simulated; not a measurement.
{"formula": "As2Se2S", "space_group": "P-1", "property": "effective masses", "method": {"name": "r²SCAN+rVV10 without spin–orbit coupling or phonons, as the bare bands' conductivity masses, averaged over each edge's carriers at 300 K", "program": "The DFT code and BoltzTraP2 26.3.1", "known_error": "In our tests against HSE06 with spin–orbit coupling, r²SCAN's mean masses were 8% off for the electrons of 12 semiconductors and 13% off for the holes of nine, which were mostly too light."}, "notes": ["A carrier's mass is the harmonic mean over directions.", "The distance to the next band is the least at one k-point, among the states within 0.1 eV of the edge.", "Coordinates of k are in the reciprocal axes of the conventional cell."], "caution": "The crystal's structure or ground state is in some doubt; see the notes after the results.", "values": {"electron_mass_mₑ": 0.54, "electron_masses_by_direction_mₑ": {"at 4° from a": 0.24, "at 17° from the normal to the ac plane": 1.1, "at 15° from the normal to the ab plane": 2.1}, "electron_density_of_states_mass_mₑ": 1.2, "effective_density_of_conduction_states_at_300_K_per_cm3": 3.2e+19, "conduction_bottom_at": "zone-boundary point k = (0, 0, 0.5)", "distance_to_the_next_conduction_band_eV": 0.16, "hole_mass_mₑ": 0.99, "hole_masses_by_direction_mₑ": {"along a": 0.45, "at 16° from b": 1.4, "at 12° from the normal to the ab plane": 9.7}, "hole_density_of_states_mass_mₑ": 1.9, "effective_density_of_valence_states_at_300_K_per_cm3": 6.8e+19, "valence_top_at": "Γ", "distance_to_the_next_valence_band_eV": 0.01}, "structure": {"cell": {"a": 3.452, "b": 9.331, "c": 9.917, "alpha": 58, "beta": 80.83, "gamma": 79.01}, "sites": [["As", "2i", -0.2167, 0.1758, 0.3091], ["As", "2i", -0.0229, 0.7608, 0.3604], ["Se", "2i", 0.01, 1.0506, 0.1486], ["Se", "2i", 0.2318, 0.3859, 0.1756], ["S", "2i", 0.4417, 0.3398, 0.7259]], "relaxed_in": "r²SCAN+rVV10", "starting_structure": "a calculated one from the Alexandria database"}, "ground_state": {"method": "r²SCAN+rVV10", "program": "dft", "energy_above_hull_meV_per_atom": 97, "magnetic_order": "none"}, "notes_on_the_results": {"notes": ["The remaining notes are on the crystal's structure and ground state.", "The crystal's relaxation moved far from the starting structure.", "Another structure of this formula, one from our own calculations in space group P1, whose strongest bonds, judged by their lengths, form layers, lies 96 meV per atom below the crystal.", "At its size, the gap in r²SCAN+rVV10 is typically 20 to 40% too narrow, by our tests, and can be under half the real one."]}, "run_times": {"this_property": ["r²SCAN+rVV10 single point with band energies, 6 runs (10 atoms, 108 k-points): from 8 s (bands at 1 k-point) to 18 s (bands at 320 k-points) on 16 vCPUs (AMD EPYC), summing to 84 s.", "BoltzTraP2, band interpolation and Boltzmann transport (10 atoms, 5 bands, 657 irreducible k-points): 10 s on 4 vCPUs (AMD EPYC).", "Together these used 23 vCPU-minutes."]}}